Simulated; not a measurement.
{"formula": "Y4Pd3Au", "space_group": "Pmm2", "property": "plasma frequency and Fermi velocity", "method": {"name": "r²SCAN", "program": "The DFT code and BoltzTraP2 26.3.1", "known_error": "In our tests on 28 metals, its plasma frequencies missed the measured ones by 13% in the median and were mostly too high, most of all in the magnets Fe and FeSn, at 1.7 and 2.6 times the measured."}, "notes": ["BoltzTraP2 interpolated the bands from 210 irreducible k-points. The sums over the Fermi surface are at 300 K, without spin–orbit coupling. The plasma frequency is Drude's, unscreened. All electrons are taken to have one mean free path λ, which isn't calculated. Correlations that make electrons heavier are left out."], "values": {"plasma_frequency_eV": 4.14, "rms_fermi_velocity_1e5_m_per_s": 4.86, "resistivity_times_mean_free_path_1e-16_ohm_m2": 15.2, "lowest_plasma_frequency_eV": 3.09, "highest_plasma_frequency_eV": 4.92, "resistivity_times_mean_free_path_along_best_axis_1e-16_ohm_m2": 11.1, "resistivity_times_mean_free_path_along_worst_axis_1e-16_ohm_m2": 29.2}, "structure": {"cell": {"a": 3.74, "b": 4.598, "c": 10.565}, "sites": [["Y", "1a", 0, 0, 0], ["Y", "1b", 0, 0.5, 0.2807], ["Y", "1c", 0.5, 0, 0.5024], ["Y", "1d", 0.5, 0.5, 0.7718], ["Pd", "1a", 0, 0, 0.7239], ["Pd", "1b", 0, 0.5, 0.5541], ["Pd", "1c", 0.5, 0, 0.2254], ["Au", "1d", 0.5, 0.5, 0.0544]], "relaxed_in": "r²SCAN", "starting_structure": "a calculated one from the Alexandria database"}, "ground_state": {"method": "r²SCAN", "program": "dft", "energy_above_hull_meV_per_atom": 0, "magnetic_order": "none"}, "notes_on_the_results": {"notes": ["The plasma frequency is 4.92 eV along b, 4.21 along a and 3.09 along c, with a root mean square of 4.14. On their own k-mesh, these sums have 0.63 states per eV and atom at the Fermi level.", "The resistivity times λ is 11.1 × 10⁻¹⁶ Ω m² along b, 13.8 along a and 29.2 along c, with a harmonic mean of 15.2."]}, "run_times": {"this_property": ["r²SCAN single point with band energies (8 atoms, 252 k-points, bands at 80 k-points): 36 s on 4 vCPUs (AMD EPYC).", "r²SCAN single point with band energies, 2 runs (8 atoms, 252 k-points): 10 s (bands at 210 k-points) and 21 s (bands at 320 k-points) on 16 vCPUs (AMD EPYC).", "BoltzTraP2, band interpolation and Boltzmann transport, 2 runs (8 atoms, 6 bands): 5 s (80 irreducible k-points) and 6 s (210 irreducible k-points) on 4 vCPUs (AMD EPYC).", "Together these used 11 vCPU-minutes."]}}